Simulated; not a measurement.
{"formula": "GdZn2", "space_group": "Imma", "property": "orbital make-up of the electronic states", "method": {"name": "r²SCAN, with Löwdin's projections of the states", "program": "our DFT code", "known_error": "In our tests on 61 crystals, our DFT code and VASP agreed within 0.05 eV on a centre and 1 point on a share nine times in ten, but another choice of orbitals often changes a share by 10 to 60% of itself, and typically moves a centre by 0.1 eV, or by 0.3 for an early metal's d and 0.7 for a metal's p."}, "notes": ["Our DFT code projects the states on free atoms' orbitals, made orthogonal by Löwdin's method, and our own script averages over energy, so counts and shares are approximate.", "A shell's centre is the mean energy of the middle 80% of its filled states, over all its element's atoms, and its marks are the means around their 10% and 90% points. Its count includes its share of the bonds, so a formally empty shell has one too.", "In our tests against measurement (in arXiv:1505.05245 and arXiv:2007.11150), r²SCAN put the d states of Zn and Cd 1.6 to 3.2 eV too high.", "r²SCAN puts Gd's filled 4f states about 3 eV too high, and its empty ones too low.", "Energies are from the Fermi level, and states are counted down to −12 eV, or −17 for Gd 5d and Zn 3d. A shell may have gaps between its marks, so its centre is a mean and needn't be a level. Weight in a distant band can pull a mark far out, and the centre too.", "Densities of states are of both spins, and are converged to about 5%, except beside narrow peaks and in dips. Those at the Fermi level are averaged over about 0.1 eV, so beside a steep edge they take in its tail.", "The rest of the states lies in shells that aren't named, such as most elements' outer s, or in no orbital, as between the atoms. Most metals' empty p shells aren't projected on, so their neighbours' counts and shares take in part of that weight.", "The d shell of Gd is wide enough to take in part of the neighbours' states, so its weight in the filled states and at the Fermi level can be too high.", "These states are calculated without spin–orbit coupling, which would split Gd 4f.", "The remaining notes are on the crystal's structure and ground state.", "r²SCAN can choose the wrong magnetic order in a metal."], "values": {"filled_shells": {"Gd 5d": {"electrons_per_atom": 2.8, "centre_eV": -1.88, "lower_mark_eV": -5.6, "upper_mark_eV": -0.2}, "Gd 4f": {"electrons_per_atom": 7.0, "centre_eV": -5.38, "lower_mark_eV": -5.4, "upper_mark_eV": -5.3}, "Zn 3d": {"electrons_per_atom": 9.9, "centre_eV": -7.27, "lower_mark_eV": -7.6, "upper_mark_eV": -6.8}}, "states_at_the_fermi_level_per_eV_per_atom": 0.7, "mean_states_per_eV_per_atom_in_ranges_from_the_fermi_level": {"−1.5 to 0 eV": 0.6, "−0.3 to 0 eV": 0.63, "0 to 0.3 eV": 0.71, "0 to 1.5 eV": 0.54}, "shares_at_the_fermi_level_percent": {"Gd 5d": 61, "Gd 4f": 2, "Zn 3d": 1, "the rest": 36}, "states_at_the_fermi_level_per_eV_per_atom_of_its_element": {"Gd 5d": 1.28, "Gd 4f": 0.045, "Zn 3d": 0.013}}, "structure": {"cell": {"a": 4.45, "b": 7.131, "c": 7.607}, "sites": [["Gd", "4e", 0, 0.25, 0.0319], ["Zn", "8h", 0, 0.044, 0.6657]], "relaxed_in": "r²SCAN", "starting_structure": "a calculated one from the Materials Project"}, "ground_state": {"method": "r²SCAN", "program": "our DFT code", "energy_above_hull_meV_per_atom": 0, "magnetic_order": "ferromagnetic"}, "notes_on_the_results": {"notes": ["Within 1.5 eV of the Fermi level the density of states, per eV and atom and averaged over about 0.1 eV, is highest (1.14) at the upper end of that range. Within 1.5 eV of the Fermi level it is lowest (0.31) at +0.90 eV."]}, "run_times": {"this_property": ["Our DFT code, r²SCAN single point with density of states (6 atoms, 9×9×9 k-mesh, 17×17×17 k-mesh for the density of states, spin-polarised): 61 s on 16 vCPUs (AMD EPYC)."]}}